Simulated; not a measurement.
{"film": "amorphous InGaZnO₄ of low density (5.53 g/cm³)", "defect": "one added H", "method": "Plane-wave PAW DFT in VASP 6.6.1, with the potentials In_d, Ga_d_GW, Zn, O and H, at 450 eV, in a periodic amorphous cell of about 72 metal atoms, made self-consistent at the one k-point (¼, ¼, ¼). Each run begins with a rough one in PBEsol, which in a charged cell gives a BRMIX warning, as it starts from neutral atoms. Every run is a single point at a structure that r²SCAN relaxed in our DFT code, in a cell that a learned potential had quenched. A defect's structure is a minimum from a search about one site. It needn't be the lowest there, nor its charge the stable one. The cell has one defect for about 100 O, and a uniform background cancels any charge. Its O are matched to the perfect film's by the least movement, which also names any vacant site, and a distance from the defect is from the nearest of that site and its H. r²SCAN and LAK are meta-GGAs, and HSE06 is a screened hybrid. A shift is a core electron's binding energy, as XPS sees it, less its element's mean in the perfect cell. An initial-state shift has no hole, and is that of the depth of r²SCAN's 1s level, for the metals too. A shift with the hole comes from the cost in total energy of taking an electron from one atom's O 1s, In 3d, Ga 2p or Zn 2p shell and out of the cell, while the valence electrons relax, without spin, and the atoms and the other core electrons are held. That cost less the 1s level's depth is set against its mean over eight O, or two atoms of that metal, drawn at random from the perfect cell, and the difference is added to the initial-state shift. A defect's cell is aligned with the perfect one on the levels of the half of the atoms that lie furthest from the defect. The atoms described are any hydroxyl's O, the nearest metal to any H on metal and, where electrons are trapped, the nearby metal or pair of metals whose spheres gain most s electrons in r²SCAN. Beside an H, those must also match the metals that hold the electrons in our DFT code. If that leaves no O or no metal, the most changed one is added, which is that within 4 Å whose 1s level the defect moves most, up or down. In, Ga and Zn count as bonded to O within 2.65, 2.35 and 2.5 Å, and to H within 2.45, 2.2 and 2.25, and H to O within 1.3.", "film's_making": "The film is modelled by 8 cubic, periodic and stoichiometric cells of 168 atoms, with no surface and no hydrogen of their own. A learned potential cooled each from a melt, at 10 K/ps from 1,900 to 700 K, in a swollen box that it then released, which left it less dense, with wider voids. r²SCAN relaxed the cells to zero pressure, though a cube keeps a shear stress of about 1 GPa, and aged them: it put a vacancy (neutral, and +2) or a proton at each O, or a hydride beside each metal atom, relaxed, undid that and relaxed again, and kept any form that was over 0.04 eV lower with no O–O or metal–metal bond. A wider search can still find lower ones. A sputtered or ALD film isn't made so, and its structure may differ.", "known_errors": "An initial-state shift can have the wrong sign beside a defect: in our first 450 or so defects, r²SCAN's hole added 0.4 to 1.0 eV at a hydroxyl, and took 0.3 to 1.0 eV from a metal with trapped electrons, 0.2 ± 0.1 from a hydride's metal and 0.1 ± 0.2 from an O beside a vacancy. Beside a charged defect that was alone, with no free carriers, the shifts would be roughly 0.2 eV higher for each positive charge and lower for each negative one, which can be 100% of them, and that isn't added. The few drawn atoms leave the zero of the shifts with a hole unsure by about 0.04 eV, or 8% of a shift of 0.5 eV. In five defects' cells, a cutoff of 600 eV or four k-points moved r²SCAN's shifts by at most 0.01 eV, or 2% of their mean size. Between gases, such shifts were within about 5% of those of PySCF with all electrons, though each metal had only two or three gases. No larger cell was tried, and no second code has repeated a film.", "lab_check": "Against hydroxyls' measured O 1s shifts in eight crystalline hydroxides and oxyhydroxides, r²SCAN's were 14% (0.16 eV) off on average, mostly too small, which passes our bar of 25%. LAK's and HSE06's were 12% off. In amorphous InGaZnO₄, ZnGa₂O₄ and ZnAl₂O₄, seven separations of O 1s from a metal's line, less the same in that metal's own oxide, were 92% (0.23 eV) off in r²SCAN, which misses that bar, though the sources themselves scatter by 0.1 to 0.3 eV. The shifts of metal–metal bonds in GaSe and InSe had the right sign and were 33% too small, but are too few for a test. No shift at a vacancy or a hydride was checked.", "series": "XPS shifts: added H atoms in amorphous InGaZnO₄ of low density (5.53 g/cm³)", "cell": {"name": "cell 4, site 86", "atoms_with_no_defect": "In24 Ga24 Zn24 O96", "side_Å": 13.16, "film's_density_g/cm³": 5.53}, "charge": "−1", "hydrogen_is": "H on metal", "atoms_within_4_Å_of_the_defect_or_described_below,_by_their_numbers_in_this_cell,_xyz_in_Å": "H 168: 0.00 0.00 0.00; In 20: 1.76 0.13 -0.41; In 16: -0.83 -1.80 -0.49; O 108: -0.50 1.73 1.65; O 123: 0.76 -1.45 -1.89; O 154: -2.12 -0.88 1.00; O 101: 2.30 -1.00 1.32; O 86: -2.16 -0.75 -1.78; O 85: 2.30 1.88 0.69; In 9: -2.11 0.68 2.39; O 146: -0.25 -3.16 1.02; Zn 50: -3.33 0.12 -0.48; Ga 46: 1.16 2.47 2.03; In 21: -1.34 3.12 0.25; Zn 64: 1.17 -2.35 2.24; O 116: -0.14 3.13 -1.52; O 87: 2.27 1.66 -2.06; O 150: -3.12 1.84 0.46; Ga 31: -0.06 -1.07 -3.52; O 112: 3.45 -0.84 -1.40; In 3: 1.80 3.34 -0.73", "about_this_form": ["This form came from a search for H on metal, which usually isn't the lowest at this charge: in r²SCAN a hydroxyl beside a metal–metal bond is often lower."], "atoms": [{"line": "O 1s of atom 123", "is": "the most changed O within 4 Å", "neighbours_(and_how_many_O_each_metal_has)": "Ga at 1.86 Å (4 O), Zn at 2.03 Å (4 O), In at 2.14 Å (5 O), In at 2.38 Å (5 O)", "from_the_defect_Å": 2.5, "in_the_perfect_film": "Ga at 1.87 Å (4 O), In at 2.09 Å (5 O), In at 2.10 Å (5 O)", "moved_from_there_Å": 0.61, "initial-state_shift_in_r²SCAN_eV": -0.05, "of_which_the_change_from_the_perfect_film_eV": -0.55, "shift_with_the_hole_eV": {"r²SCAN": -0.08, "LAK": -0.08, "HSE06": -0.1}}, {"line": "In 3d of atom 20", "is": "the nearest metal to an H on metal", "neighbours": "O at 2.14, 2.14, 2.19, 2.31 and 2.38 Å; H at 1.81 Å; nearest metal Zn at 3.17 Å", "from_the_defect_Å": 1.81, "in_the_perfect_film": "O at 2.10, 2.10, 2.11, 2.16 and 2.27 Å; nearest metal Zn at 3.11 Å", "moved_from_there_Å": 0.13, "initial-state_shift_in_r²SCAN_eV": 0.0, "of_which_the_change_from_the_perfect_film_eV": -0.33, "shift_with_the_hole_eV": {"r²SCAN": -0.12, "LAK": -0.15, "HSE06": -0.14}}], "other_atoms_within_4_Å": {"columns": "the atom (and its neighbours), its distance from the defect in Å, its initial-state shift in r²SCAN, and the change in that from the perfect film, in eV", "rows": ["In 16 (5 O and 1 H, was 5 O) 2.04 0.16 -0.07", "O 108 (In2Ga) 2.44 -0.44 -0.27", "O 154 (In3Zn) 2.51 -0.05 -0.10", "O 101 (InGaZn) 2.84 -0.54 -0.35", "O 86 (InGaZn) 2.90 -0.01 0.02", "O 85 (In2Ga) 3.05 -0.37 -0.28", "In 9 (5 O) 3.26 -0.05 0.00", "O 146 (In3Zn) 3.33 0.09 -0.09", "Zn 50 (5 O) 3.37 -0.33 -0.06", "Ga 46 (4 O) 3.40 -0.54 -0.18", "In 21 (6 O) 3.40 -0.21 -0.08", "Zn 64 (4 O) 3.45 -0.35 -0.11", "O 116 (In2Ga) 3.48 -0.27 -0.01", "O 87 (In2Zn2) 3.48 -0.19 -0.14", "O 150 (In2Zn3) 3.65 0.08 -0.14", "Ga 31 (4 O) 3.68 0.30 -0.18", "O 112 (InGaZn2) 3.82 0.48 -0.15", "In 3 (5 O) 3.86 -0.13 -0.11"]}, "initial-state_shifts_in_r²SCAN_of_the_cell's_96_O": {"mean_change_from_the_perfect_film_of_the_11_within_4_Å_eV": -0.19, "greatest_eV": {"here": 0.92, "at_the_same_sites_in_the_perfect_film": 0.95}, "number_over_+0.8_eV": {"here": 3, "at_the_same_sites_in_the_perfect_film": 4}}, "rough_addition_to_the_shifts_beside_the_defect_if_it_were_alone,_with_no_background_or_free_carriers,_as_a_point_charge_in_the_film's_calculated_static_permittivity_eV": -0.23, "mean_seconds_for_one_hole_on_16_vCPUs,_with_the_last_two_starting_from_r²SCAN's_orbitals": {"the start in PBEsol": 168, "r²SCAN": 276, "LAK": 369, "HSE06": 1895}, "run_times": ["r²SCAN ground state, with core levels and field gradients, in VASP, 2 runs (168 to 169 atoms): 605 to 700 s each on 16 vCPUs (AMD EPYC).", "single points with a core hole in r²SCAN, then LAK, then HSE06, in VASP, 2 runs (169 atoms): 2,282 to 3,138 s each on 16 vCPUs (AMD EPYC, Intel Xeon).", "LAK ground state, with core levels and field gradients, in VASP (169 atoms): 705 s on 16 vCPUs (AMD EPYC).", "HSE06 ground state, with core levels and field gradients, in VASP (169 atoms): 2,432 s on 16 vCPUs (AMD EPYC)."]}